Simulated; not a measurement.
{"formula": "LaIrZn", "space_group": "Pnma", "property": "Mössbauer parameters", "of": {"nucleus": "193Ir"}, "method": {"name": "r²SCAN", "program": "dft", "known_error": "These runs use's own PAW data, which differ from the ground state's."}, "notes": ["Spin–orbit coupling is left out, which can move the gradients at and beside Ir. In our tests it moved some heavy elements' by next to nothing, and Bi's in Bi₂Se₃ by over half."], "values": {"sites": {"Ir1": {"isomer_shift_mm_per_s": 1.44, "quadrupole_splitting_mm_per_s": 5.17, "Vzz_1e21_V_per_m2": 31.1, "asymmetry": 0.7, "Vzz_axis": "towards a neighbouring La"}, "Ir2": {"isomer_shift_mm_per_s": 2.15, "quadrupole_splitting_mm_per_s": 3.4, "Vzz_1e21_V_per_m2": 20.9, "asymmetry": 0.6, "Vzz_axis": "along b"}}, "mean_isomer_shift_mm_per_s": 1.8}, "structure": {"cell": {"a": 7.38, "b": 4.076, "c": 16.532}, "sites": [["La", "4c", 0.0417, 0.25, 0.2183], ["La", "4c", 0.17, 0.25, 0.4403], ["Ir", "4c", 0.2352, 0.25, 0.0666], ["Ir", "4c", 0.2496, 0.25, 0.815], ["Zn", "4c", -0.0015, 0.25, 0.9407], ["Zn", "4c", 0.1333, 0.25, 0.6476]], "relaxed_in": "r²SCAN", "starting_structure": "a guess, made by putting other elements into another crystal's structure, and relaxing or resizing it with learned potentials"}, "ground_state": {"method": "r²SCAN", "program": "dft", "energy_above_hull_meV_per_atom": 0, "magnetic_order": "none"}, "notes_on_the_results": {"notes": ["The parameters are for atoms at rest. Velocities are for the γ ray of 73 keV. The splitting has the sign of eQVzz, for the ground level's tabulated quadrupole moment Q of +751 mb (Stone, IAEA, INDC(NDS)-0833, 2021). A site's number counts its element's sites in the structure's order.", "By Löwdin's projections in the DFT code, Ir1's d orbitals hold 8.38 electrons, and dxy + dx²−y² − (dxz + dyz)/2 − dz² is +0.01, with z along the axis of Vzz; Ir2's d orbitals hold 8.27 electrons, and dxy + dx²−y² − (dxz + dyz)/2 − dz² is +0.01, with z along the axis of Vzz. These counts move charge from anions to cations, so they compare only between sites with like neighbours, and to about 0.03 electron. A positive imbalance makes Vzz more positive, but uneven p orbitals, which aren't counted, often outweigh it.", "The isomer shift is against Ir metal, from the density at the nucleus by a straight line that is fitted to the measured shifts of 7 sites. So few sites make the known error itself unsure, and five of them are complex ions, which we calculated in salts of our own choice."]}, "run_times": {"this_property": ["r²SCAN single point with electric field gradients (24 atoms, 396 k-points): 91 s on 16 vCPUs (Intel Xeon).", "r²SCAN single point with electric field gradients on a coarser k-mesh as a check (24 atoms, 180 k-points): 86 s on 4 vCPUs (Intel Xeon).", "r²SCAN single point (24 atoms, 180 k-points): 85 s on 16 vCPUs (Intel Xeon).", "Together these used 53 vCPU-minutes."]}}